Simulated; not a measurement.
{"formula": "Sr2CaBr6", "space_group": "P4_2/mnm", "property": "effective masses", "method": {"name": "r²SCAN+rVV10 without spin–orbit coupling or phonons, as the bare bands' conductivity masses, averaged over each edge's carriers at 300 K", "program": "The DFT code and BoltzTraP2 26.3.1", "known_error": "In our tests against HSE06 with spin–orbit coupling, r²SCAN's mean masses were 8% off for the electrons of 12 semiconductors and 13% off for the holes of nine, which were mostly too light."}, "notes": ["A carrier's mass is the harmonic mean over directions.", "The distance to the next band is the least at one k-point, among the states within 0.1 eV of the edge.", "The remaining notes are on the crystal's structure and ground state.", "The gap of a halide in r²SCAN+rVV10 is typically 25 to 35% too narrow, by our tests."], "values": {"electron_mass_mₑ": 0.39, "electron_masses_by_direction_mₑ": {"in the ab plane": 0.42, "along c": 0.33}, "electron_density_of_states_mass_mₑ": 0.38, "effective_density_of_conduction_states_at_300_K_per_cm3": 5.9e+18, "conduction_bottom_at": "Γ", "distance_to_the_next_conduction_band_eV": 0.14, "hole_mass_mₑ": 2.1, "hole_masses_by_direction_mₑ": {"in the ab plane": 1.9, "along c": 2.4}, "hole_density_of_states_mass_mₑ": 2.0, "effective_density_of_valence_states_at_300_K_per_cm3": 7e+19, "valence_top_at": "Γ", "distance_to_the_next_valence_band_eV": 0.0}, "structure": {"cell": {"a": 6.959, "c": 13.6}, "sites": [["Sr", "4e", 0, 0, 0.3334], ["Ca", "2a", 0, 0, 0], ["Br", "4f", 0.2943, 0.2943, 0], ["Br", "8j", 0.3064, 0.3064, 0.3404]], "relaxed_in": "r²SCAN+rVV10", "starting_structure": "a calculated one from the Alexandria database"}, "ground_state": {"method": "r²SCAN+rVV10", "program": "dft", "energy_above_hull_meV_per_atom": 46, "magnetic_order": "none"}, "run_times": {"this_property": ["r²SCAN+rVV10 single point with band energies, 6 runs (18 atoms, 16 k-points): from 11 s (bands at 16 k-points) to 63 s (bands at 74 k-points) on 16 vCPUs, summing to 3.5 min.", "BoltzTraP2, band interpolation and Boltzmann transport (18 atoms, 8 bands, 196 irreducible k-points): 5 s on 4 vCPUs (Intel Xeon).", "Together these used 56 vCPU-minutes."]}}